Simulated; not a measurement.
{"formula": "CsDyCdTe3", "space_group": "Cmcm", "property": "refractive index and optical absorption", "method": {"name": "r²SCAN+rVV10 by independent particles, moved to HSE06's gap, without excitons, local fields, phonons or spin–orbit coupling", "program": "our DFT code"}, "notes": ["If p, d or f levels of Te form a band edge, spin–orbit coupling mixes them, which can brighten a weak or forbidden transition, though not one that parity forbids, and can shrink the spread between polarisations. The 4f electrons of Dy are held in the core, so every transition from or to them is missing, and the real crystal can absorb light below these onsets.", "The onsets share the error of HSE06's gap. In our tests on six semiconductors with 4f electrons in the core, HSE06's gap was narrower than the measured one, mostly an edge of absorption, by 0.35 eV on average and by up to 0.6.", "The remaining notes are on the crystal's structure and ground state.", "Dy is calculated as trivalent, with its 4f electrons held in the core, so their moment and levels are left out. Its PAW file is pslibrary's, regenerated with an added f projector that was set by agreement with VASP.", "The gap in r²SCAN+rVV10 is typically 20 to 30% too narrow, by our tests.", "With spin–orbit coupling a gap in r²SCAN+rVV10 is usually too narrow, so it needn't be nearer the real one than the gap without.", "The ground state's values with spin–orbit coupling are our DFT code's without it, plus the changes that VASP finds in r²SCAN, since our DFT code can't add it with our PAW files that hold 4f electrons in the core."], "caution": "Some of these results are doubtful; see the notes after them.", "structure": {"cell": {"a": 4.488, "b": 16.724, "c": 11.759}, "sites": [["Cs", "4c", 0, 0.2514, 0.25], ["Dy", "4a", 0, 0, 0], ["Cd", "4c", 0, 0.5412, 0.25], ["Te", "4c", 0, 0.9358, 0.25], ["Te", "8f", 0, 0.3753, 0.545]], "relaxed_in": "r²SCAN+rVV10", "starting_structure": "a calculated one from the Materials Project"}, "values": {"refractive_index_at_long_wavelengths": 2.54, "electronic_permittivity": 6.43, "refractive_index_at_589_nm": 2.81, "refractive_index_at_589_nm_by_polarisation": {"along a": 2.91, "along b": 2.64, "along c": 2.89}, "birefringence_at_long_wavelengths": 0.167, "birefringence_at_589_nm": 0.265, "abbe_number": null, "onset_of_direct_absorption_at_1_per_μm_eV": 2.34, "onset_above_band_gap_eV": 0.15, "onset_of_direct_absorption_at_10_per_μm_eV": 2.94, "direct_absorption_at_589_nm_per_μm": 0, "efficiency_of_an_ideal_solar_cell_0.5_μm_thick_by_direct_absorption_percent": 13.9}, "ground_state": {"method": "r²SCAN+rVV10", "program": "our DFT code", "energy_above_hull_meV_per_atom": 0, "magnetic_order_without_4f_moments": "none"}, "notes_on_the_results": {"notes": ["Every transition is moved up by 0.38 eV, which makes the least direct gap 2.26 eV, as in HSE06. The band gap in HSE06 is 2.19 eV, and without phonons nothing is absorbed between the two.", "The transition across r²SCAN+rVV10's least direct gap, at Γ, is weak: its Kane energy 2|p|²/m is 0.05 eV, as a mean over polarisations (0.14 along a, 0.00 along b and 0.00 along c). The first transition at that point whose mean Kane energy is 1 eV or more lies 0.30 eV higher.", "Some polarisation reaches 1 per μm at 2.31 eV, and at 2.91 eV all of them do, a spread of 0.60 eV. By axis, it is first reached at 2.31 eV along a, 2.56 eV along b and 2.91 eV along c.", "Up to 9 eV, the mean ε₂, smoothed, has peaks of 10 at 3.8 eV, 9.3 at 4.5 eV and 8.7 at 6.2 eV.", "The mean index rises by 0.2950 from 656 to 486 nm, for an Abbe number of 6.2, which doesn't count, since the crystal absorbs at or near those wavelengths.", "Sunlight (AM1.5G) offers 10.9 mA/cm² above the band gap of 2.19 eV, of which a film 500 nm thick on a mirror, with no reflection at its front, absorbs 8.0 by direct transitions. With only the radiative loss of a perfect absorber with that gap, a film's efficiency would be 13.9%.", "Spin–orbit coupling, which is left out, narrows the least direct gap by an estimated 0.25 eV, and may move the onsets by as much. The absorption at 589 nm could then be much stronger.", "The remaining notes are on the crystal's structure and ground state.", "The ground state's band edges weren't searched for again with spin–orbit coupling, so its gap with that may be too wide."], "on_the_method": {"known_error": "We have no test with 4f electrons held in the core, and in our tests on 54 other crystals with direct gaps over 1.2 eV, it missed the refractive index measured below the gap by 3% on average."}}, "run_times": {"this_property": ["Our DFT code, HSE06 single point with band energies (12 atoms, 24 k-points, bands at 3 k-points): 3.8 min on 16 vCPUs (AMD EPYC).", "Our DFT code, r²SCAN+rVV10 single point with independent-particle optics, 2 runs (12 atoms, 40 k-points): 40 s (1 k-point for the optics, 36 empty bands) and 9.3 min (85 empty bands) on 4 vCPUs (AMD EPYC).", "Together these used 1.7 vCPU-hours."]}}